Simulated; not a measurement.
{"formula": "Ba6Sr5Mg", "space_group": "Immm", "property": "plasma frequency and Fermi velocity", "method": {"name": "r²SCAN", "program": "The DFT code and BoltzTraP2 26.3.1", "known_error": "In our tests on 28 metals, its plasma frequencies missed the measured ones by 13% in the median and were mostly too high, most of all in the magnets Fe and FeSn, at 1.7 and 2.6 times the measured."}, "notes": ["BoltzTraP2 interpolated the bands from 980 irreducible k-points. The sums over the Fermi surface are at 300 K, without spin–orbit coupling. The plasma frequency is Drude's, unscreened. All electrons are taken to have one mean free path λ, which isn't calculated. Correlations that make electrons heavier are left out.", "These are the figures of the magnetic order that is given, and can change much with that order."], "caution": "The crystal's structure or ground state is in some doubt; see the notes after the results.", "structure": {"cell": {"a": 6.911, "b": 9.58, "c": 21.082}, "sites": [["Ba", "4g", 0, 0.2749, 0], ["Ba", "8l", 0, 0.2361, 0.3473], ["Sr", "2b", 0, 0.5, 0.5], ["Sr", "4i", 0, 0, 0.1679], ["Sr", "4j", 0.5, 0, 0.3155], ["Mg", "2c", 0.5, 0.5, 0]], "relaxed_in": "r²SCAN", "starting_structure": "a calculated one from the Alexandria database"}, "values": {"plasma_frequency_eV": 1.45, "rms_fermi_velocity_1e5_m_per_s": 2.66, "resistivity_times_mean_free_path_1e-16_ohm_m2": 67.4, "lowest_plasma_frequency_eV": 1.05, "highest_plasma_frequency_eV": 1.86, "resistivity_times_mean_free_path_along_best_axis_1e-16_ohm_m2": 43.3, "resistivity_times_mean_free_path_along_worst_axis_1e-16_ohm_m2": 117}, "ground_state": {"method": "r²SCAN", "program": "dft", "energy_above_hull_meV_per_atom": 29, "magnetic_order": "ferromagnetic", "kind_of_order_is_decided_in_this_method": false}, "notes_on_the_results": {"notes": ["The plasma frequency is 1.86 eV along b, 1.32 along a and 1.05 along c, with a root mean square of 1.45.", "The resistivity times λ is 43.3 × 10⁻¹⁶ Ω m² along b, 77.7 along a and 117 along c, with a harmonic mean of 67.4.", "The mean plasma frequency is 0.97 eV for the majority spin and 1.08 eV for the minority spin, which add in squares. In these sums the two spins have 0.34 and 0.32 states per eV and atom, with root-mean-square velocities of 2.47 and 2.84 × 10⁵ m/s. With one relaxation time, the current's spin polarisation is 10%, in favour of the minority spin.", "The remaining notes are on the crystal's structure and ground state.", "The crystal's relaxation moved far from the starting structure.", "DFT often gives a metal weak moments that the real one lacks, so this one's may not be real."]}, "run_times": {"this_property": ["r²SCAN single point with band energies, 10 runs (12 atoms, 144 k-points, spin-polarised): from 58 s (bands at 30 k-points) to 2.5 min (bands at 490 k-points) on 16 vCPUs (AMD EPYC), summing to 19 min.", "BoltzTraP2, band interpolation and Boltzmann transport, 5 runs (12 atoms): from 4 s (24 bands, 30 irreducible k-points) to 10 s (25 bands, 980 irreducible k-points) on 4 vCPUs (AMD EPYC), summing to 29 s.", "Together these used 5.0 vCPU-hours."]}}